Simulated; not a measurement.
{"formula": "C22H28N2NiO10", "space_group": "P-1", "property": "magnetic ground state among collinear orders", "method": {"name": "r²SCAN+rVV10", "program": "dft", "known_error": "On insulators without a U in our tests, it told rightly whether a magnet has a net moment or is an antiferromagnet in 124 of 135, missed measured ordered moments by 0.4 μB on average, and gave an order to 9 of 22 that really have none. Its competing phases and elements may have used any of our builds. Put on one zero, their energies agreed within 0.13 meV per atom in nine of ten, but about one magnetic run in fifty ended in another state."}, "notes": ["The moments are spins alone, and a site's is that within a sphere whose radius is about 0.4 of its atom's shortest bond.", "A label such as O2 counts that element's sites, in the structure's order.", "Without a U, the gap in r²SCAN+rVV10 of a compound with moments on an open d shell can be several times too narrow."], "caution": "Some of these results are doubtful; see the notes after them.", "values": {"magnetic_order": "ferromagnetic", "kind_of_order_is_decided_in_this_method": false, "net_moment_μB_per_formula_unit": 2.0, "magnetisation_T": 0.042, "site_moments_μB": {"N": 0.04, "Ni": 1.65, "O2": 0.04}, "list_of_orders": [{"order": "spins opposed in all of the Ni–Ni pairs at 7.04 Å, all at 8.67 Å and none at 10.09 Å", "energy_meV_per_magnetic_atom": -0.2}, {"order": "spins opposed in all of the Ni–Ni pairs at 7.04 Å, all at 8.67 Å and all at 10.09 Å", "energy_meV_per_magnetic_atom": -0.2}, {"order": "spins opposed in all of the Ni–Ni pairs at 7.04 Å, none at 8.67 Å and none at 10.09 Å", "energy_meV_per_magnetic_atom": -0.1}, {"order": "spins opposed in all of the Ni–Ni pairs at 7.04 Å, none at 8.67 Å and all at 10.09 Å", "energy_meV_per_magnetic_atom": -0.1}, {"order": "parallel spins", "energy_meV_per_magnetic_atom": 0}]}, "structure": {"cell": {"a": 7.044, "b": 8.67, "c": 10.092, "alpha": 79.69, "beta": 74.41, "gamma": 69.59}, "sites": [["N", "2i", 0.0938, 0.2189, 0.937], ["H", "2i", 0.0329, 0.9012, 0.3832], ["H", "2i", 0.1396, 0.7072, 0.6895], ["H", "2i", 0.1351, 0.2777, 0.427], ["H", "2i", 0.2008, 0.7298, 0.1948], ["H", "2i", 0.1776, -0.0056, 0.5276], ["H", "2i", 0.1862, 0.9457, 0.7539], ["H", "2i", 0.3056, 0.4961, 0.3663], ["H", "2i", 0.3607, 0.5605, 0.8541], ["H", "2i", 0.364, 0.9286, 0.3124], ["H", "2i", 0.3614, 0.898, 0.8372], ["H", "2i", 0.3697, 0.2089, 0.6], ["H", "2i", 0.4625, 0.3157, 0.0267], ["H", "2i", 0.4609, 0.7639, 0.5614], ["H", "2i", 0.5175, 0.6297, 0.4316], ["Ni", "1a", 0, 0, 0], ["C", "2i", 0.0343, 0.351, 0.8439], ["C", "2i", 0.0663, 0.6114, 0.7124], ["C", "2i", 0.0877, 0.3797, 0.3507], ["C", "2i", 0.1266, 0.6349, 0.2206], ["C", "2i", 0.1311, 0.4775, 0.8105], ["C", "2i", 0.1843, 0.5036, 0.316], ["C", "2i", 0.2413, 0.2122, 0.9986], ["C", "2i", 0.2887, 0.4638, 0.8773], ["C", "2i", 0.2927, 0.0671, 0.1036], ["C", "2i", 0.3437, 0.3312, 0.9718], ["C", "2i", 0.4905, 0.757, 0.4501], ["O", "2i", 0.116, 0.0549, 0.6106], ["O", "2i", 0.204, 0.9601, 0.1159], ["O", "2i", 0.2289, 0.8826, 0.8392], ["O", "2i", 0.3147, 0.8668, 0.4001], ["O", "2i", 0.4174, 0.0577, 0.1756]], "relaxed_in": "r²SCAN+rVV10", "starting_structure": "a measured one from the Crystallography Open Database"}, "ground_state": {"method": "r²SCAN+rVV10", "program": "dft", "energy_above_hull_meV_per_atom": 139}, "notes_on_the_results": {"notes": ["By their coarse meshes of k-points, the list's energies can be several meV off.", "Its volume ends 10% smaller and its cell's c ends 6% shorter than in the measured structure from which it began. The calculation leaves out thermal and zero-point expansion.", "The magnetic order is undecided, since the lowest states are too close to rank with confidence. One of them has opposed spins and no net moment, and the values are for another. The spins lie 7.0 Å or more apart and hardly couple, so they would be paramagnetic at all but the lowest temperatures.", "No state is clearly lower than this one, of those found from 13 collinear starts. The list's distances and energies, per Ni, are from rougher runs with fewer k-points, on the structure relaxed from parallel spins. With the full k-points, and relaxed only where that promised a gain, the best other state lies 0.2 meV per Ni lower. That is so slight that parallel spins are shown by convention. The gap depends on the order: in r²SCAN+rVV10 and on the same k-points, another state, with opposed spins and no net moment, has a gap that is 0.06 eV wider. The list leaves out further states, from 0.0 up.", "Removing the spin costs 1.9 eV with no atom moved, so that wasn't relaxed."]}}